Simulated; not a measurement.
{"formula": "Sr2AgIn8", "space_group": "P4/mmm", "property": "orbital make-up of the electronic states", "method": {"name": "r²SCAN, with Löwdin's projections of the states", "program": "our DFT code", "known_error": "In our tests on 61 crystals, our DFT code and VASP agreed within 0.05 eV on a centre and 1 point on a share nine times in ten, but another choice of orbitals often changes a share by 10 to 60% of itself, and typically moves a centre by 0.1 eV, or by 0.3 for an early metal's d and 0.7 for a metal's p."}, "notes": ["Our DFT code projects the states on free atoms' orbitals, made orthogonal by Löwdin's method, and our own script averages over energy, so counts and shares are approximate.", "A shell's centre is the mean energy of the middle 80% of its filled states, over all its element's atoms, and its marks are the means around their 10% and 90% points. Its count includes its share of the bonds, so a formally empty shell has one too.", "Energies are from the Fermi level, and states are counted down to −12 eV, or −17 for In 5s and In 5p. A shell may have gaps between its marks, so its centre is a mean and needn't be a level. Weight in a distant band can pull a mark far out, and the centre too.", "Densities of states are of both spins, and are converged to about 5%, except beside narrow peaks and in dips. Those at the Fermi level are averaged over about 0.1 eV, so beside a steep edge they take in its tail.", "The rest of the states lies in shells that aren't named, such as most elements' outer s, or in no orbital, as between the atoms. Most metals' empty p shells aren't projected on, so their neighbours' counts and shares take in part of that weight.", "The empty d shell of Sr is projected on for the shares, and not for the counts.", "The d shell of Sr is wide enough to take in part of the neighbours' states, so its weight at the Fermi level can be too high.", "These states are calculated without spin–orbit coupling, which would split In 5p."], "structure": {"cell": {"a": 4.88, "c": 12.456}, "sites": [["Sr", "2g", 0, 0, 0.3102], ["Ag", "1a", 0, 0, 0], ["In", "2e", 0, 0.5, 0.5], ["In", "2h", 0.5, 0.5, 0.2993], ["In", "4i", 0, 0.5, 0.1248]], "relaxed_in": "r²SCAN", "starting_structure": "a calculated one from the Alexandria database"}, "values": {"filled_shells": {"Ag 4d": {"electrons_per_atom": 9.7, "centre_eV": -5.58, "lower_mark_eV": -6.3, "upper_mark_eV": -4.7}, "In 5s": {"electrons_per_atom": 1.3, "centre_eV": -5.11, "lower_mark_eV": -7.7, "upper_mark_eV": -1.8}, "In 5p": {"electrons_per_atom": 2.1, "centre_eV": -2.6, "lower_mark_eV": -6.6, "upper_mark_eV": -0.5}}, "states_at_the_fermi_level_per_eV_per_atom": 0.5, "mean_states_per_eV_per_atom_in_ranges_from_the_fermi_level": {"−1.5 to 0 eV": 0.47, "−0.3 to 0 eV": 0.45, "0 to 0.3 eV": 0.43, "0 to 1.5 eV": 0.42}, "shares_at_the_fermi_level_percent": {"In 5p": 61, "Sr 4d": 19, "In 5s": 15, "Ag 4d": 2, "the rest": 3}, "states_at_the_fermi_level_per_eV_per_atom_of_its_element": {"Sr 4d": 0.52, "Ag 4d": 0.089, "In 5s": 0.1, "In 5p": 0.42}}, "ground_state": {"method": "r²SCAN", "program": "our DFT code", "energy_above_hull_meV_per_atom": 72, "magnetic_order": "none"}, "notes_on_the_results": {"notes": ["Within 1.5 eV of the Fermi level the density of states, per eV and atom and averaged over about 0.1 eV, is highest (0.57) at −1.05 eV. Within 1.5 eV of the Fermi level it is lowest (0.34) at the upper end of that range."]}, "run_times": {"this_property": ["Our DFT code, r²SCAN single point with density of states, 2 runs (11 atoms, 147 k-points, 1,176-point k-mesh for the density of states): 31 to 33 s each on 16 vCPUs.", "Of these, the runs added for the analysis of the shells (methods run: r²SCAN) used 8.8 vCPU-minutes.", "Of these, the runs added for the analysis of the Fermi level (methods run: r²SCAN) used 8.3 vCPU-minutes.", "A calculation may also rest on runs that weren't added for it."]}}